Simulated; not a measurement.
{"formula": "ScTiCo4", "space_group": "F-43m", "property": "plasma frequency and Fermi velocity", "method": {"name": "r²SCAN", "program": "The DFT code and BoltzTraP2 26.3.1", "known_error": "In our tests on 28 metals, its plasma frequencies missed the measured ones by 13% in the median and were mostly too high, most of all in the magnets Fe and FeSn, at 1.7 and 2.6 times the measured."}, "notes": ["BoltzTraP2 interpolated the bands from 104 irreducible k-points. The sums over the Fermi surface are at 300 K, without spin–orbit coupling. The plasma frequency is Drude's, unscreened. All electrons are taken to have one mean free path λ, which isn't calculated. Correlations that make electrons heavier are left out.", "These are the figures of the magnetic order that is given, and can change much with that order.", "The remaining notes are on the crystal's structure and ground state.", "r²SCAN puts the magnetic metals Cr, Fe and Co too low in energy beside many of their compounds, so one that has been made can seem unstable, most of all where that element is among its competing phases.", "r²SCAN can give a metal moments that are too large, or that the real one lacks, and can choose the wrong order."], "values": {"plasma_frequency_eV": 3.71, "rms_fermi_velocity_1e5_m_per_s": 2.78, "resistivity_times_mean_free_path_1e-16_ohm_m2": 11.3, "spin_polarisation_of_current_percent": 39}, "structure": {"cell": {"a": 6.79}, "sites": [["Sc", "4a", 0, 0, 0], ["Ti", "4c", 0.25, 0.25, 0.25], ["Co", "16e", 0.625, 0.625, 0.625]], "relaxed_in": "r²SCAN", "starting_structure": "a calculated one from the Alexandria database"}, "ground_state": {"method": "r²SCAN", "program": "dft", "energy_above_hull_meV_per_atom": 41, "magnetic_order": "ferrimagnetic"}, "notes_on_the_results": {"notes": ["The mean plasma frequency is 3.10 eV for the majority spin and 2.05 eV for the minority spin, which add in squares. In these sums the two spins have 0.38 and 0.51 states per eV and atom, with root-mean-square velocities of 3.55 and 2.03 × 10⁵ m/s. With one relaxation time, the current's spin polarisation is 39%, in favour of the majority spin."]}, "run_times": {"this_property": ["r²SCAN single point with band energies, 2 runs (6 atoms, 10×10×10 k-mesh, spin-polarised): 12 s (bands at 45 k-points) and 16 s (bands at 104 k-points) on 4 vCPUs (AMD EPYC).", "r²SCAN single point with band energies (6 atoms, 10×10×10 k-mesh, bands at 320 k-points, spin-polarised): 19 s on 16 vCPUs (AMD EPYC).", "BoltzTraP2, band interpolation and Boltzmann transport, 2 runs (6 atoms): 8 s (13 bands, 45 irreducible k-points) and 9 s (14 bands, 104 irreducible k-points) on 4 vCPUs (AMD EPYC).", "Together these used 8.1 vCPU-minutes."]}}